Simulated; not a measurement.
{"formula": "LiInSi2O6", "space_group": "C2/c", "property": "spin–orbit splittings at the band edges", "method": {"name": "r²SCAN with spin–orbit coupling", "program": "dft", "known_error": "In our tests on 11 semiconductors with no atom heavier than tellurium, r²SCAN's split-off energies were typically 5% under the measured ones (in Carrier and Wei, arXiv:cond-mat/0403409), while its gaps are usually too narrow, and its spin splittings have had only one test against measurement (Sakano et al., arXiv:1205.3005)."}, "notes": ["The bands, and so the gap, were made self-consistent with spin–orbit coupling, with no atom moved.", "The crystal has an inversion, which with time reversal keeps every level twofold, so no band's spins are split.", "Coordinates of k are in the reciprocal axes of the conventional cell.", "The remaining notes are on the crystal's structure and ground state.", "The gap in r²SCAN is typically 20 to 30% too narrow, by our tests."], "values": {"r²SCAN_gap_without_the_coupling_eV": 4.58, "r²SCAN_gap_with_the_coupling_eV": 4.58, "valence_top_at": "near k = (0, 0.52, 0)", "conduction_bottom_at": "Γ", "valence_spin_splitting_meV": 0, "valence_spin_splitting_coefficient_α_eV_Å": 0, "conduction_spin_splitting_meV": 0, "conduction_spin_splitting_coefficient_α_eV_Å": 0}, "structure": {"cell": {"a": 9.813, "b": 9.103, "c": 5.392, "beta": 110.57}, "sites": [["Li", "4e", 0, 0.242, 0.25], ["In", "4e", 0, 0.8918, 0.25], ["Si", "8f", 0.1979, 0.4151, 0.7192], ["O", "8f", 0.1229, 0.083, 0.1641], ["O", "8f", 0.1267, 0.2569, 0.6304], ["O", "8f", 0.1466, 0.4805, 0.9554]], "relaxed_in": "r²SCAN", "starting_structure": "a measured one from the Crystallography Open Database"}, "ground_state": {"method": "r²SCAN", "program": "dft", "energy_above_hull_meV_per_atom": 0, "magnetic_order": "none"}, "notes_on_the_results": {"notes": ["Without the coupling, neither edge is a threefold level that lies clear of the other bands, so no split-off energy is given."]}, "run_times": {"this_property": ["r²SCAN+SOC single point with band energies (20 atoms, 45 k-points, with a search for the band edges over many further k-points): 16 s on 16 vCPUs (AMD EPYC)."]}}